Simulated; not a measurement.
{"fragment": "BH2", "formula": "BH2", "covered_by": "Cl*, 7 in the cell, or 6.9 a nm²", "face": "Ru(0001)", "about": "Part of a network of reactions for the thermal atomic layer deposition of Ru on itself. The slab was cut from the crystal at rev-vdW-DF2's lattice (a = 2.711, c = 4.276 Å), and is 6.4 Å thick, with its lowest 50% of atoms held. In rev-vdW-DF2's tests of this slab with Cl, CO and an adatom, a finer k-mesh than the energies' moved an energy of adsorption by up to 0.01 eV (0.5%), a wider cell (where the site was the same) by 0.01 eV (0.6%), and more held layers by 0.07 eV (3.3%), where the percentages are of those energies' mean size.", "method": "Plane-wave PAW DFT in our DFT code. rev-vdW-DF2 made the structures and vibrations, from starts that learned potentials proposed, and r²SCAN+rVV10, optB88-vdW and RPBE are single points on those structures. optB88-vdW is close kin to rev-vdW-DF2, so their agreement shows little. RPBE has no dispersion, so it binds large fragments too weakly, to the slab and to each other. A star marks what is adsorbed. Energies are electronic, with no zero-point energy unless they say so. PET-MAD ran with D3 dispersion. The slab is Ru64, with its lowest 32 atoms held, in a cell of 1.02 nm² by 22.5 Å, with a dipole correction. Its k-mesh is 2×2 shifted for structures and 3×3 shifted for energies, which are extrapolated from a Gaussian smearing of 0.2 eV. Each energy had a search for lower electronic states. rev-vdW-DF2's also tested for a magnet, and the other methods have spin only where it found one. In a bond or a structure the slab's atoms are marked (s) and the layer's (l), and z is from the slab's highest atom under the layer alone. Atoms count as bonded within 1.22 times the sum of their covalent radii plus 0.1 Å, and hollows of different stacking aren't told apart. Wavenumbers are with the slab held still, so by the reduced mass the stretch of a bond to one of its atoms is too low, by up to about half where that atom is much the lighter. The layer is held still too, so the stretch of a heavy atom's bond to one of its light atoms can be several times too low. The layer's copies are spectators, and whatever the equation names is added to them. Every structure has that same count, which stay whole on the slab but are arranged anew, and its energy is taken against the layer alone, as its own search arranged it, which needn't be the lowest way. What is added can squeeze the spectators into the rest of a small cell, which can cost more than on a wide face at this coverage. Only a metal atom that is added, bare or in a complex, may bond to spectators, and not if one of its ligands is their like. Any other bond to one counts as another species, and so as another step. Whether such a layer would form, or last at a process's temperature, isn't tested here.", "the_layer_alone_in_rev-vdW-DF2": {"copies_by_their_bonds": {"Cl to 2 Ru": 6, "Cl to 3 Ru": 1}}, "known_errors": ["Against 9 binding energies of H, O and small molecules on Ru, Rh and Ir, derived from measurements, the mean absolute error was 0.33 eV (29% of the mean size) in rev-vdW-DF2, 0.49 (43%) in r²SCAN+rVV10, 0.33 (29%) in optB88-vdW and 0.29 (25%) in RPBE. In rev-vdW-DF2, all of them were too strong. RPBE's error is mostly that of NH₃ and two alkanes, which it binds too weakly or not at all. In rev-vdW-DF2, 7 differences between them of over 0.2 eV (0.61 on average) were 25% off, and 100% had the right sign. So rev-vdW-DF2 missed our pass mark (0.2 eV and 25%, with differences under 50% off and 85% right in sign). Trends between faces are barely tested. No measured case had a halogen, a precursor or a large ligand, or was on Mo or a compound.", "That check is of clean faces. Among spectators only two values were checked, water's binding among O on Ru and CO's barrier to burning among O on Rh (with 0.44 of a layer, against the measured 0.5), and the mean absolute error was 0.18 eV (20% of the mean size) in rev-vdW-DF2, 0.33 (37%) in r²SCAN+rVV10, 0.18 (21%) in optB88-vdW and 0.27 (30%) in RPBE. These are too few for a pass.", "A lower arrangement may exist. A fragment that is no step's reactant has seldom had such a start.", "Of 161 random states and tops on covered faces, a search twice as long from another seed found one lower by over 0.1 eV for 29 (18%), by 1.12 eV at most, and only a higher one for 25. It found one for 1 of the 2 that had none.", "In 14 random cases with no spin in the narrower cells, VASP's r²SCAN+rVV10 gave the saddles' heights over their two ends within 0.008 eV of this program's on average (1.0% of their mean size), and 0.04 eV at worst."], "search": "The learned potential PET-MAD relaxed 72 starts, and then 32 changes to the lowest. Some were set aside, as it bonded to a spectator (26 starts). Another learned potential relaxed the lowest again. DFT relaxed 5 of the proposed structures.", "reaction": "BH3(g) → BH2* + 0.5 H2(g)", "its_energy_eV": {"covered": {"rev-vdW-DF2": -1.61, "r²SCAN+rVV10": -1.77, "optB88-vdW": -1.41, "RPBE": -0.93, "range": "0.84 eV, 59% of their mean size (0.36 eV without RPBE)", "signs": "agree"}, "clean": {"rev-vdW-DF2": -2.3, "r²SCAN+rVV10": -2.56, "optB88-vdW": -2.09, "RPBE": -1.78}}, "rise_from_the_clean_face_eV": {"rev-vdW-DF2": 0.7, "r²SCAN+rVV10": 0.79, "optB88-vdW": 0.69, "RPBE": 0.84, "range": "0.15 eV, 20% of their mean size (0.10 eV without RPBE)", "signs": "agree"}, "in_rev-vdW-DF2": {"bonded": "B to 3 Ru; H to 1 Ru", "bonded_on_the_clean_face": "B to 3 Ru; H to 1 Ru (×2)", "bonds_to_the_slab_Å": {"B1–Ru(s)": [2.12, 2.19, 2.2], "H3–Ru(s)": [1.71]}, "own_bonds_Å": {"B1–H2": 1.2, "B1–H3": 1.39}, "bader_charge_e": -0.08, "bader_charges_e": {"B1": 0.77, "H2": -0.54, "H3": -0.31}, "work_function_eV": {"the_layer_alone": 5.51, "with_it": 5.42}, "wavenumbers_cm-1": "302 339 520 522 669 704 1286 1754 2541", "to_the_nearest_spectators_Å": ["H3–Cl(l) 3.05", "H3–Cl(l) 3.07", "B1–Cl(l) 3.21"], "structure_Å": "B1 0.00 0.00 1.51; H2 0.32 0.20 2.65; H3 -1.20 -0.68 1.69; Ru(s) -1.27 -0.72 -0.02; Ru(s) 1.49 -0.74 0.09; Ru(s) 0.11 1.67 0.08; Cl(l) -3.74 0.98 2.00; Cl(l) -1.02 -3.73 2.00; Cl(l) 2.92 -1.24 1.99"}, "run_times": ["a search for a fragment's layers with the learned potential PET-MAD (77 atoms): 969 s on 16 vCPUs (AMD EPYC).", "anneals by molecular dynamics, and relaxations with a learned potential, and not DFT (71 atoms): 131 s on one shared H100.", "relaxations with a learned potential, and not DFT, 2 runs (71 to 74 atoms): 1 s each on one shared H100.", "rev-vdW-DF2 relaxation of a slab in our DFT code, 9 runs (71 to 74 atoms): 69 to 357 s each on 16 vCPUs (AMD EPYC, Intel Xeon).", "rev-vdW-DF2 single point on a slab in our DFT code, with a search for lower electronic states, 3 runs (71 to 74 atoms): 17 to 400 s each on 16 vCPUs (AMD EPYC, Intel Xeon).", "a search for a fragment's poses with the learned potential PET-MAD (67 atoms): 75 s on 16 vCPUs (AMD EPYC).", "a search for a fragment's poses among spectators with the learned potential PET-MAD (74 atoms): 280 s on 16 vCPUs (AMD EPYC).", "r²SCAN+rVV10 single point on a slab in our DFT code, with a search for lower electronic states, 2 runs (71 to 74 atoms): 113 to 164 s each on 16 vCPUs (AMD EPYC).", "optB88-vdW single point on a slab in our DFT code, with a search for lower electronic states, 2 runs (71 to 74 atoms): 39 to 77 s each on 16 vCPUs (AMD EPYC).", "RPBE single point on a slab in our DFT code, with a search for lower electronic states, 2 runs (71 to 74 atoms): 28 to 71 s each on 16 vCPUs (AMD EPYC, Intel Xeon).", "rev-vdW-DF2 force constants of an adsorbate by finite differences in our DFT code (74 atoms): 659 s on 16 vCPUs (Intel Xeon)."]}